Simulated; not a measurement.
{"formula": "CaAgPuCl6", "space_group": "P-31c", "property": "refractive index and optical absorption", "method": {"name": "r²SCAN+rVV10 by independent particles, moved to HSE06's gap, without excitons, local fields, phonons or spin–orbit coupling", "program": "dft", "known_error": "We have no test on magnets, and in our tests on 54 other crystals with direct gaps over 1.2 eV, it missed the refractive index measured below the gap by 3% on average."}, "notes": ["Spin–orbit coupling, which is left out, splits a partly filled f shell, and may change the gap and this spectrum markedly.", "The onsets share the error of HSE06's gap. We have no test on such magnets, and in our tests on four magnetic dioxides of actinides HSE06 missed the measured gap by 0.3 eV on average.", "Coordinates of k are in the reciprocal axes of the conventional cell.", "The remaining notes are on the crystal's structure and ground state.", "A partly filled 5f shell has several states in r²SCAN, and a calculation can end in one that is up to 0.1 eV per atom above the lowest, with another gap and another ranking of the magnetic orders.", "r²SCAN puts the filled 5f levels of plutonium too high and the empty ones too low, so the real gap may be much wider than r²SCAN's, as it was by 1.5 to 2 eV in our tests of three dioxides.", "With spin–orbit coupling a gap in r²SCAN+rVV10 is usually too narrow, so it needn't be nearer the real one than the gap without.", "r²SCAN+rVV10 can choose the wrong magnetic order, or give one to a crystal that really has none."], "caution": "Some of these results are doubtful; see the notes after them.", "structure": {"cell": {"a": 6.943, "c": 11.661}, "sites": [["Ag", "2b", 0, 0, 0], ["Ca", "2c", "1/3", "2/3", 0.25], ["Pu", "2d", "2/3", "1/3", 0.25], ["Cl", "12i", -0.0003, 0.3389, 0.6243]], "relaxed_in": "r²SCAN+rVV10", "starting_structure": "a calculated one from the Alexandria database"}, "values": {"refractive_index_at_long_wavelengths": 1.75, "electronic_permittivity": 3.06, "refractive_index_at_589_nm": 1.77, "refractive_index_at_589_nm_by_polarisation": {"across c": 1.79, "along c": 1.74}, "birefringence_at_long_wavelengths": 0.04, "birefringence_at_589_nm": 0.043, "abbe_number": 44, "onset_of_direct_absorption_at_1_per_μm_eV": 4.93, "onset_above_band_gap_eV": 1.43, "onset_of_direct_absorption_at_10_per_μm_eV": 5.9, "direct_absorption_at_589_nm_per_μm": 0, "efficiency_of_an_ideal_solar_cell_0.5_μm_thick_by_direct_absorption_percent": 0.2}, "ground_state": {"method": "r²SCAN+rVV10", "program": "dft", "energy_above_hull_meV_per_atom": 60, "magnetic_order": "ferromagnetic", "kind_of_order_is_decided_in_this_method": false}, "notes_on_the_results": {"notes": ["Every transition is moved up by 2.42 eV, which makes the least direct gap 3.53 eV, as in HSE06. The band gap in HSE06 is 3.50 eV, and without phonons nothing is absorbed between the two.", "The transition across r²SCAN+rVV10's least direct gap, at a point near k = (0.33, 0, 0), is forbidden or nearly so: its Kane energy 2|p|²/m is under 0.01 eV. No transition at that point up to 3.0 eV higher has a mean Kane energy of 1 eV.", "Direct absorption that is under 1 per μm, but can still matter in a thick piece, begins at the least direct gap of 3.53 eV.", "Some polarisation reaches 1 per μm at 3.77 eV, but from 3.91 to 4.90 eV none does, and only at 4.99 eV do they all. By axis, it is first reached at 4.92 eV across c and 3.82 eV along c. In between, the strongest absorption falls back to 0.00 per μm, at 4.71 eV.", "Up to 11 eV, the mean ε₂, smoothed by 0.1 eV, has 6 peaks, of which the lowest in energy and the most prominent are 0.42 at 5.2 eV, 1.4 at 7.5 eV, 3.8 at 9.1 eV and 4.1 at 9.8 eV.", "The shift exceeds the gap that it corrects, so the strength of the absorption near the edge is uncertain. Where that absorption is strong, the index is uncertain too, even at long wavelengths. In a magnet one shift for all transitions is crude, and those within an ion's own shell, which colour many such crystals, are missing. Its magnetic order, with its orbitals, has less symmetry than the given structure, and so adds to any difference between polarisations. Domains, or warmth, would average that part out. With Pu, spin–orbit coupling could lower the edge by anything from almost nothing to about 1.2 eV, and no value from this spectrum is corrected for that. If p, d or f levels of Pu form a band edge, spin–orbit coupling mixes them, which can brighten a weak or forbidden transition, though not one that parity forbids, and can shrink the spread between polarisations. r²SCAN+rVV10 misplaces the f levels of Pu, so the transitions from or to them are unreliable.", "The order of its spins splits polarisations that the given structure makes alike, so the spread of the onsets is unsure, and the birefringence may owe something to that order.", "A weaker band lies below the main absorption, and the onset at 1 per μm may be either's.", "The remaining notes are on the crystal's structure and ground state.", "The ground state's moments on plutonium are the spins alone, without the orbital moments that spin–orbit coupling brings. The real moments on plutonium, and their order, may be quite different, or they may vanish.", "The magnetic order is undecided, since the lowest states are too close to rank with confidence.", "A distortion to a lower symmetry strains the crystal by up to 0.6% and shifts atoms by up to 0.01 Å, which is averaged out in the structure that is given."]}, "run_times": {"this_property": ["HSE06 single point with band energies, 2 runs (18 atoms, 18 k-points, bands at 4 k-points, spin-polarised): 8.4 to 9.5 min each on 16 vCPUs (Intel Xeon).", "PBEsol+U single point, 2 runs (18 atoms, 12 k-points, spin-polarised): 20 to 58 s each on 4 vCPUs (Intel Xeon).", "PBEsol+U search for the lowest filling of the orbitals (18 atoms, 12 k-points, spin-polarised, light settings): 2.2 min on 4 vCPUs (Intel Xeon).", "r²SCAN+rVV10 single point with independent-particle optics, 2 runs (18 atoms, 96 k-points, spin-polarised): 2.2 min (1 k-point for the optics, 62 empty bands) and 24 min (121 empty bands, k·p interpolation between the k-points) on 16 vCPUs (Intel Xeon).", "Together these used 12 vCPU-hours."]}}